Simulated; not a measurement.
{"formula": "LuPtAl", "space_group": "Pnma", "property": "Bader charges", "method": {"name": "r²SCAN, with Bader's analysis of the density", "program": "our DFT code", "known_error": "In our tests on over 100 crystals, our DFT code's and VASP's mean charges of an element differed by 0.01 e in the median, and by about 0.3 e at most, in perchlorates, where our DFT code's match a calculation with all the electrons."}, "notes": ["A Bader charge is not an oxidation state: in a salt it's usually smaller, and in an alloy it also counts how the atoms share the space.", "Our own script averages the atoms' charges, and gives any maximum of the density on a bond between two like atoms of a non-metal or metalloid to those atoms.", "Electrons between the atoms, as in an electride, count as an atom's unless the density has a maximum there.", "The values leave out spin–orbit coupling."], "caution": "The crystal's structure or ground state is in some doubt; see the notes after the results.", "values": {"mean_charges_e": {"Lu": 1.67, "Pt": -3.27, "Al": 1.6}, "mean_basin_volumes_Å3": {"Lu": 14.5, "Pt": 33.1, "Al": 8.5}}, "structure": {"cell": {"a": 6.728, "b": 4.354, "c": 7.661}, "sites": [["Lu", "4c", 0.0275, 0.25, 0.1814], ["Pt", "4c", 0.2692, 0.25, 0.8819], ["Al", "4c", 0.1454, 0.25, 0.5626]], "relaxed_in": "r²SCAN", "starting_structure": "a calculated one from the Materials Project"}, "ground_state": {"method": "r²SCAN", "program": "our DFT code", "energy_above_hull_meV_per_atom": 0, "magnetic_order": "none"}, "notes_on_the_results": {"notes": ["The remaining notes are on the crystal's structure and ground state.", "Learned potentials relaxed some other structures of this formula and put them higher, and DFT didn't calculate them, so one may still be lower."]}, "run_times": {"this_property": ["Our DFT code, r²SCAN single point with Bader charges (12 atoms, 400 k-points): 18 s on 16 vCPUs (AMD EPYC)."]}}